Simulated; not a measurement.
{"formula": "Ba2MgSbO6", "space_group": "Fm-3m", "property": "magnetic ground state among collinear orders", "method": {"name": "r²SCAN", "program": "dft", "known_error": "On oxides and halides that come out as metals without a U in our tests, it told rightly whether a magnet has a net moment or is an antiferromagnet in 25 of 44, and gave moments to 32 of 38 that have no magnetic order. Its competing phases and elements may have used any of our builds. Put on one zero, their energies agreed within 0.13 meV per atom in nine of ten, but about one magnetic run in fifty ended in another state."}, "notes": ["The moments are spins alone, and a site's is that within a sphere whose radius is about 0.4 of its atom's shortest bond.", "The values with spin–orbit coupling rest on a further run, with no atom moved and the spins started along c. All the others leave it out.", "r²SCAN can give a metal moments that are too large, or that the real one lacks, and can choose the wrong order."], "caution": "Some of these results are doubtful; see the notes after them.", "values": {"magnetic_order": "ferromagnetic", "kind_of_order_is_decided_in_this_method": true, "net_moment_μB_per_formula_unit": 1.0, "magnetisation_T": 0.085, "site_moments_μB": {"O": 0.16}, "spin_polarisation_at_fermi_level_percent": -99, "whole_band_gap_of_the_insulating_spin_eV": 4.15, "with_spin_orbit": {"sizes_of_spin_moments_μB": {"O": 0.16}, "net_spin_moment_μB_per_formula_unit": 1.0}, "without_it_on_the_same_k_points": {"sizes_of_spin_moments_μB": {"O": 0.16}, "net_spin_moment_μB_per_formula_unit": 1.0}, "list_of_orders": [{"order": "parallel spins", "energy_meV_per_magnetic_atom": 0}, {"order": "no moments", "energy_meV_per_magnetic_atom": 7.6}]}, "structure": {"cell": {"a": 8.194}, "sites": [["Ba", "8c", 0.25, 0.25, 0.25], ["Mg", "4a", 0, 0, 0], ["Sb", "4b", 0.5, 0.5, 0.5], ["O", "24e", 0.2573, 0, 0]], "relaxed_in": "r²SCAN", "starting_structure": "a calculated one from the Open Quantum Materials Database"}, "ground_state": {"method": "r²SCAN", "program": "dft", "energy_above_hull_meV_per_atom": 42}, "notes_on_the_results": {"notes": ["By their coarse meshes of k-points, the list's energies can be several meV off.", "The polarisation is averaged over about 0.1 eV, and is negative since it favours the minority spin.", "This is the lowest state found from nine collinear starts. The list's distances and energies, per O, are from rougher runs with fewer k-points, on the structure relaxed from parallel spins. With the full k-points, and relaxed only where that promised a gain, the best other state lies 7.4 meV per O higher.", "It is a half-metal, with its gap in the majority spin. The crystal's carriers and moments are those of holes in its anions' p bands. A functional without exact exchange spreads such holes too far, and so can a hybrid on the same symmetric structure. A real crystal would probably trap them, on single anions or in bonds between two, and not be a magnetic metal."]}}